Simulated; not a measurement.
{"material": "amorphous Al₅₈Mg₄₂ oxide", "family": "amorphous high-κ oxides", "design": {"base": "Al", "second": "Mg", "second_percent": 42, "third": null, "third_percent": 0, "fourth": null, "fourth_percent": 0, "nitrogen": 0}, "nominal_atomic_percent": {"Al": 25.33, "Mg": 18.34, "O": 56.33}, "method": "The learned potential PET-MAD-S 1.6 cooled 6 melts of about 103 atoms (starting temperature 3000 to 3400 K) at 66 to 76 K/ps, with its pressure corrected to DFT's, to 45% of their starting temperature, and then to 300 K in a few ps. r²SCAN+rVV10 then relaxed each glass's atoms and volume at 0 K. Springs kept the hot anions from pairing. So fast a quench leaves more disorder than a real glass has, and the composition may really crystallise or unmix. VASP then calculated the cells in r²SCAN+rVV10 at one k-point, without spin. A cell counts as relaxed if no force is over 0.15 eV/Å. A learned potential proposes how the ions follow a strain or a field, and directions in which it slides are pinned. That can leave one cell's modulus a fifth too high. The moduli are Voigt's averages, an upper bound. Neighbours are counted within 1.32 times the cation's usual distance to its three nearest anions, and their means are over the cations. The mean bond length averages each kind of bond's median. The formation energy is from the elements' crystals and molecules, whose runs had their own cutoff and k-meshes, with no correction. The electrons' responses are plain r²SCAN's. The spectrum is of independent electrons on a finer mesh, with the empty bands raised by HSE06's shift. Tauc's line is fitted where α is 30,000 to 200,000 per cm, and no gap is given where it ends well below the cells' lowest transitions. The index is at 633 nm, from ε∞ in a finite field, with that spectrum's dispersion.", "check_against_measurements": {"summary": "Against measurements on dense films and bulk glasses of oxides and oxynitrides, this method's mean error, and its root-mean-square error in a change, were: density 1% low and 5% (45 cases); Young's modulus 18% low and 21% (29 cases); index 1% high and 3% (34 cases); dielectric constant κ 3% low and 37% (76 cases); Tauc gap 13% low and 23% (31 cases, and 1 with no value). Over amorphous materials of all sorts, they were 1% high and 2% for 50 bond lengths, and 1% high and 13% for 53 coordination numbers. No formation energy or thermal conductivity was compared.", "properties": {"density": {"bar": "met", "least_change_taken_as_resolved": "12%"}, "Young's modulus": {"bar": "missed, with an error in a change of 21% (23% among films), against a bar of 11% and 64% for predicting no change", "least_change_taken_as_resolved": "26%"}, "refractive index": {"bar": "missed, with an error in a change of 4.1% among films, against a bar of 3.5% and 19% for predicting no change", "least_change_taken_as_resolved": "7%"}, "dielectric constant κ": {"bar": "missed, with an error in a change of 37% (45% among films), against a bar of 15% and 90% for predicting no change", "least_change_taken_as_resolved": "57%"}, "Tauc gap": {"bar": "missed, with an error in a change of 23%, against a bar of 9% and 39% for predicting no change", "least_change_taken_as_resolved": "26%"}, "mean bond length": {"bar": "missed, with an error in a change of 2.7% among films, against a bar of 2% and 22% for predicting no change", "least_change_taken_as_resolved": "4%"}, "mean coordination number": {"bar": "missed, with an error in a change of 13% (15% among films), against a bar of 10% and 69% for predicting no change", "least_change_taken_as_resolved": "17%"}}}, "density_g_per_cm3": {"mean": 3.076, "standard_error": 0.024, "cells": 6}, "youngs_modulus_gpa": {"mean": 139.577, "standard_error": 5.406, "cells": 6}, "refractive_index": {"mean": 1.675, "standard_error": 0.005, "cells": 4}, "static_dielectric_constant": {"mean": 9.423, "standard_error": 0.719, "cells": 4}, "tauc_gap_ev": {"mean": 4.926, "standard_error": 0.057, "cells": 4}, "mean_coordination": {"mean": 4.639, "standard_error": 0.048, "cells": 6}, "mean_bond_length_angstrom": {"mean": 1.903, "standard_error": 0.004, "cells": 6}, "formation_energy_ev_per_atom": {"mean": -3.108, "standard_error": 0.003, "cells": 6}, "reuss_lower_bound_on_youngs_modulus_gpa": 128.006, "neighbours": {"Al": {"O": {"number": 4.372, "median_distance_angstrom": 1.789}}, "Mg": {"O": {"number": 5.009, "median_distance_angstrom": 2.041}}, "O": {"Al": {"number": 1.965, "median_distance_angstrom": 1.789}, "Mg": {"number": 1.631, "median_distance_angstrom": 2.041}}}, "spectrum": {"note": "Near and below the gap it includes the defect states that so fast a quench leaves.", "photon_energy_ev": [3.9, 4.4, 4.9, 5.4, 5.9, 6.4, 6.9, 7.4, 7.9], "epsilon_2": [0.0, 0.0, 0.005, 0.055, 0.157, 0.363, 0.578, 0.781, 0.915]}, "notes_on_the_results": {"remarks": ["HSE06's highest filled and lowest empty levels at Γ, which may be a defect's, lie 4.57, 5.17, 5.02, 4.81 eV apart in the cells. It puts the six levels on each side of the gap 1.09 eV further apart, on average, than r²SCAN does.", "Tauc's line is fitted to the cells' mean r²SCAN spectrum of independent electrons, raised by that much, where α is 30,000 to 200,000 cm⁻¹. α first reaches 10,000 cm⁻¹ at 5.45 eV and 100,000 cm⁻¹ at 6.85 eV.", "The cells' own indices are 1.679, 1.665, 1.668, 1.688, and those cells' mean density is 3.081 g/cm³."]}, "run_times": ["melt and quench on the learned potential PET-MAD-S 1.6 (with VASP's single points, to correct its pressure), 6 runs (101 to 103 atoms): 3,414 to 12,159 s each on 4 vCPUs (AMD EPYC, Intel Xeon).", "r²SCAN+rVV10 relaxation in VASP, 6 runs (101 to 103 atoms): 206 to 512 s each on 16 vCPUs (AMD EPYC, Intel Xeon).", "r²SCAN response to a field in VASP, 4 runs (101 to 103 atoms): 455 to 1,025 s each on 16 vCPUs (AMD EPYC, Intel Xeon).", "r²SCAN+rVV10 force constants in VASP, 4 runs (101 to 103 atoms): 420 to 1,118 s each on 16 vCPUs (AMD EPYC, Intel Xeon).", "r²SCAN+rVV10 elastic constants in VASP, 6 runs (101 to 103 atoms): 484 to 948 s each on 16 vCPUs (AMD EPYC, Intel Xeon).", "HSE06 levels in VASP, 4 runs (101 to 103 atoms): 84 to 243 s each on 16 vCPUs (AMD EPYC, Intel Xeon).", "r²SCAN optical spectrum in VASP, 4 runs (101 to 103 atoms): 249 to 427 s each on 16 vCPUs (AMD EPYC, Intel Xeon)."]}